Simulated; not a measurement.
{"step": "CH3I* → CH3* + I*", "face": "TaSi₂(10-12)", "about": "Part of a network of reactions for the thermal atomic layer deposition of TaSi2 on itself. The slab was cut from the crystal at rev-vdW-DF2's lattice (a = 4.800, c = 6.586 Å), and is 7.6 Å thick, with its lowest 52% of atoms held and Si outermost. In rev-vdW-DF2 it had the lowest surface energy of 24 endings of 6 low-index faces that aren't polar, each in its smallest cell, at chemical potentials midway between those of the film's equilibria with its two neighbouring solids. In rev-vdW-DF2's tests of this slab with Cl, CO and an adatom, a finer k-mesh than the energies' moved an energy of adsorption by up to 0.009 eV (0.6%), a wider cell (where the site was the same) by 0.01 eV (0.7%), and more held layers by 0.06 eV (3.8%), where the percentages are of those energies' mean size.", "method": "Plane-wave PAW DFT in our DFT code. rev-vdW-DF2 made the structures and vibrations, from starts that learned potentials proposed, and r²SCAN+rVV10, optB88-vdW and RPBE are single points on those structures. optB88-vdW is close kin to rev-vdW-DF2, so their agreement shows little, and RPBE has no dispersion, so it binds large fragments too weakly. A star marks what is adsorbed. Each fragment is alone in its cell on a clean face, where a film that grows is crowded and rough. Energies are electronic, with no zero-point energy unless they say so. The slab is Ta27Si60, with its lowest 45 atoms held, in a cell of 1.53 nm² by 25 Å, with a dipole correction. Its k-mesh is 2×2 shifted for structures and 3×3 shifted for energies, which are extrapolated from a Gaussian smearing of 0.2 eV. Each energy had a search for lower electronic states. rev-vdW-DF2's also tested for a magnet, and the other methods have spin only where it found one. Wavenumbers are with the slab held still, so by the reduced mass the stretch of a bond to one of its atoms is too low, by up to about half where that atom is much the lighter. Reactants and products are each at their lowest found, and apart, from runs that aren't among those timed here. Free molecules and solids were relaxed in rev-vdW-DF2 too, in cells and meshes of their own, and each method has one cutoff for them and the slab. Atoms count as bonded within 1.22 times the sum of their covalent radii plus 0.1 Å, and hollows of different stacking aren't told apart.", "search": "The learned potential PET-MAD began 18 scans and 40 guesses with the bonds half made, and refined the lowest, which it also tried at 24 other places. Another learned potential climbed from 32 copies of the lowest tops. DFT tried 3 of the lowest paths, and a lower one may exist. Moves between sites and conformers are taken to be faster than the step. One calculator jumped between all these structures, which is the likely cause of any warning on its trajectory's energy.", "known_errors": ["Against 15 barriers of small molecules on Ru, Rh, Ir and NiAl, derived from measurements (three are those of functionals that match molecular beams, one of them RPBE), the mean absolute error was 0.41 eV (46% of the mean size) in rev-vdW-DF2, 0.50 (55%) in r²SCAN+rVV10, 0.35 (39%) in optB88-vdW and 0.16 (18%) in RPBE. On average rev-vdW-DF2 put the 7 from the gas 0.56 eV (77%) too low, the 5 splittings on the surface 0.29 eV (31%) too low and the 3 recombinations 0.28 eV (22%) too high. In rev-vdW-DF2, 29 differences between them of over 0.2 eV (0.87 on average) were 58% off, and 86% had the right sign. So rev-vdW-DF2 missed our pass mark (0.2 eV and 25%, with differences under 50% off and 85% right in sign). RPBE met it. Trends between faces are barely tested. No measured case had a halogen, a precursor or a large ligand, or was on Mo or a silicide.", "A random 162 steps were searched again on PET-MAD alone, about three times as hard and from another seed. In rev-vdW-DF2 its top was over 0.1 eV lower (about 14% of a typical barrier) in 24, and that much higher in 11. Only 10 of the lower ones were converged saddles that lead to the products, and those were at most 0.5 eV lower.", "As a test of the program alone, VASP made r²SCAN+rVV10 single points on the same structures for 1099 steps of smaller fragments without spin. Its barriers differed from our DFT code's by a mean 0.004 eV (0.6% of their mean size), and by at most 0.03."], "outcome": "The top is a saddle that was converged on DFT's forces, with a negative curvature along its mode. DFT relaxations from its two sides gave the structures before and after it. Those could stop at 0.05 eV/Å, so either may be a shelf and no true minimum.", "top_above_the_reactants_eV": {"rev-vdW-DF2": 0.6, "r²SCAN+rVV10": 0.72, "optB88-vdW": 0.59, "RPBE": 0.77, "range": "0.18 eV, 27% of their mean size (0.13 eV without RPBE)"}, "top_above_the_free_molecule_eV": {"rev-vdW-DF2": 0.0, "r²SCAN+rVV10": 0.07, "optB88-vdW": -0.01, "RPBE": 0.78, "range": "0.79 eV, 367% of their mean size (0.08 eV without RPBE)", "signs": "too near zero to tell"}, "reaction_energy_eV": {"rev-vdW-DF2": -1.69, "r²SCAN+rVV10": -1.89, "optB88-vdW": -1.66, "RPBE": -1.29, "range": "0.60 eV, 37% of their mean size (0.23 eV without RPBE)", "signs": "agree"}, "rates": {"about": "By transition-state theory, at kT/h over the highest in free energy of the top and the two sides, with no tunnelling, diffusion or count of equivalent paths. Where two fragments meet, a constant is per site, and is to be multiplied by both coverages. The adsorbate's atoms vibrate harmonically on a rigid slab, with imaginary modes and those under 50 cm⁻¹ raised to that, which understates the entropy of what is loosely bound.", "°C": [200, 300, 400], "forward": {"rev-vdW-DF2_zero_point_change_to_the_top_eV": -0.07, "rev-vdW-DF2_prefactor_over_the_top_at_300_°C_per_s": "3.9e+12", "log10_rate_constant_per_s": {"rev-vdW-DF2": [6.9, 7.9, 8.7], "r²SCAN+rVV10": [5.6, 6.9, 7.8], "optB88-vdW": [7.0, 8.0, 8.7], "RPBE": [5.1, 6.4, 7.4], "range": [1.9, 1.6, 1.3], "range_without_RPBE": [1.4, 1.1, 0.9]}}, "backward": {"rev-vdW-DF2_zero_point_change_to_the_top_eV": -0.05, "rev-vdW-DF2_prefactor_over_the_top_at_300_°C_per_s": "8.5e+13", "log10_rate_constant_per_s": {"rev-vdW-DF2": [-10.0, -5.8, -2.8], "r²SCAN+rVV10": [-13.4, -8.6, -5.1], "optB88-vdW": [-9.6, -5.4, -2.5], "RPBE": [-7.5, -3.7, -1.0], "range": [5.9, 4.9, 4.1], "range_without_RPBE": [3.8, 3.2, 2.6]}}, "from_the_gas": {"about": "Of an ideal gas that is trapped at every collision, and then either leaves or takes this step, on 15 sites a nm².", "collisions_per_site_and_s_at_10_Pa": [6800.0, 6200.0, 5700.0], "log10_chance_per_collision": {"rev-vdW-DF2": [-2.5, -2.4, -2.3], "r²SCAN+rVV10": [-3.4, -3.1, -2.9], "optB88-vdW": [-2.5, -2.4, -2.3], "RPBE": [-10.9, -9.4, -8.2], "range": [8.4, 7.0, 5.9], "range_without_RPBE": [0.9, 0.7, 0.6]}}}, "in_rev-vdW-DF2": {"apart": {"CH3I*": "I to 1 Ta", "CH3*": "C to 1 Si and 1 Ta; H to 1 Ta", "I*": "I to 1 Si and 2 Ta"}, "along_the_path": {"before": {"eV_against_the_top_on_the_structures_mesh": -0.51, "parting_C1–I5_Å": 2.21, "bonded": "I to 1 Ta"}, "top": {"eV_against_the_top_on_the_structures_mesh": 0.0, "parting_C1–I5_Å": 2.74, "bonded": "I to 1 Si and 1 Ta"}, "after": {"eV_against_the_top_on_the_structures_mesh": -2.25, "parting_C1–I5_Å": 3.79, "bonded": "C to 1 Si; I to 1 Si and 1 Ta"}}, "at_the_top": {"bonds_to_the_slab_Å": {"I5–Si(s)": [2.78], "I5–Ta(s)": [2.87]}, "own_bonds_Å": {"C1–H2": 1.09, "C1–H3": 1.09, "C1–H4": 1.09}, "bader_charge_e": -0.32, "bader_charges_e": {"C1": -0.2, "H2": 0.03, "H3": 0.04, "H4": 0.03, "I5": -0.2}, "work_function_eV": {"clean": 4.94, "with_it": 4.75}, "d_band_centre_of_the_bonded_atoms_when_clean_eV": 0.61, "largest_move_of_a_slab_atom_Å": 0.15, "wavenumbers_cm-1": "279i 47 60 68 115 125 201 529 546 937 1364 1387 2983 3109 3133", "structure_Å": "C1 0.00 0.00 2.45; H2 -1.01 0.14 2.07; H3 0.32 -1.04 2.56; H4 0.22 0.62 3.32; I5 2.09 1.47 1.45; Ta(s) 2.55 0.45 -1.19; Si(s) 3.47 3.02 -0.40"}}, "notes": ["No barrier was sought between the gas and its adsorbed state."], "notes_on_the_results": {"doubts": ["I* moves an atom of the slab by 1.39 Å, so it doesn't simply lie on the face as that was cut."]}, "run_times": ["a search for a fragment's poses with the learned potential PET-MAD (92 atoms): 157 s on 16 vCPUs (AMD EPYC).", "a search for a step's saddles with the learned potential PET-MAD (92 atoms): 1,242 s on 16 vCPUs (Intel Xeon).", "rev-vdW-DF2 search for a saddle and its ends in our DFT code, with the learned potential PET-MAD choosing the steps, 2 runs (92 atoms): 389 to 1,683 s each on 16 vCPUs (AMD EPYC, Intel Xeon).", "rev-vdW-DF2 relaxation of a slab in our DFT code (87 atoms): 36 s on 16 vCPUs (AMD EPYC).", "rev-vdW-DF2 single point on a slab in our DFT code, with a search for lower electronic states, 3 runs (87 to 92 atoms): 24 to 329 s each on 16 vCPUs (AMD EPYC).", "r²SCAN+rVV10 single point on a slab in our DFT code, with a search for lower electronic states, 2 runs (87 to 92 atoms): 135 to 185 s each on 16 vCPUs (AMD EPYC).", "optB88-vdW single point on a slab in our DFT code, with a search for lower electronic states, 2 runs (87 to 92 atoms): 43 to 136 s each on 16 vCPUs (AMD EPYC, Intel Xeon).", "RPBE single point on a slab in our DFT code, with a search for lower electronic states, 2 runs (87 to 92 atoms): 48 to 69 s each on 16 vCPUs (AMD EPYC).", "searches for saddles and their ends with a learned potential, and not DFT (92 atoms): 22 s on one shared H100.", "rev-vdW-DF2 force constants of an adsorbate by finite differences in our DFT code (92 atoms): 576 s on 16 vCPUs (AMD EPYC)."]}